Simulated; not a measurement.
{"formula": "C6H5O2N", "space_group": "P-1", "property": "refractive index and optical absorption", "method": {"name": "r²SCAN+rVV10 by independent particles, moved to HSE06's gap, without excitons, local fields, phonons or spin–orbit coupling", "program": "dft", "known_error": "In our tests on three crystals of molecules or rare-gas atoms the refractive index was 6 to 9% too high, partly because their relaxed cells are denser than the measured ones."}, "notes": ["Local fields, which are strong in a molecule or a molecular ion, would lower the index most along its bonds, and can halve the birefringence, though they hardly changed a carbonate's.", "The onsets rest on HSE06's gap, which is too narrow in such crystals, and leave out excitons, which lower a real edge and so take back much of that error, or reverse it. In our two tests, that gap lay 0.3 and 0.4 eV above the measured edge of absorption.", "Coordinates of k are in the reciprocal axes of the conventional cell.", "The remaining notes are on the crystal's structure and ground state.", "In a crystal of molecules, the gap in r²SCAN+rVV10 was typically 35 to 45% narrower than by G₀W₀ in our tests."], "caution": "The crystal's structure or ground state is in some doubt; see the notes after the results.", "values": {"refractive_index_at_long_wavelengths": 1.78, "electronic_permittivity": 3.18, "refractive_index_at_589_nm": 1.83, "refractive_index_at_589_nm_by_polarisation": {"at 44° from b": 1.5, "at 24° from a": 1.95, "at 45° from c": 1.99}, "birefringence_at_long_wavelengths": 0.445, "birefringence_at_589_nm": 0.49, "abbe_number": 23, "onset_of_direct_absorption_at_1_per_μm_eV": 4.35, "onset_above_band_gap_eV": 0.02, "onset_of_direct_absorption_at_10_per_μm_eV": 4.59, "direct_absorption_at_589_nm_per_μm": 0, "efficiency_of_an_ideal_solar_cell_0.5_μm_thick_by_direct_absorption_percent": 0.0}, "structure": {"cell": {"a": 6.25, "b": 6.965, "c": 7.431, "alpha": 103.75, "beta": 114.36, "gamma": 107.87}, "sites": [["C", "2i", 0.0341, 0.3047, 0.1374], ["C", "2i", 0.0557, 0.2946, 0.3275], ["C", "2i", 0.2477, 0.2431, 0.4531], ["C", "2i", 0.2825, 0.2335, 0.6622], ["C", "2i", 0.3725, 0.2118, 0.1883], ["C", "2i", 0.4091, 0.2007, 0.3819], ["H", "2i", 0.0736, 0.6732, 0.622], ["H", "2i", 0.1151, 0.659, 0.9669], ["H", "2i", 0.1592, 0.2765, 0.865], ["H", "2i", 0.4402, 0.8405, 0.5251], ["H", "2i", 0.4882, 0.1766, 0.1216], ["O", "2i", 0.127, 0.2884, 0.715], ["O", "2i", 0.442, 0.1786, 0.769], ["N", "2i", 0.1905, 0.2646, 0.0701]], "relaxed_in": "r²SCAN+rVV10", "starting_structure": "a measured one from the Crystallography Open Database"}, "ground_state": {"method": "r²SCAN+rVV10", "program": "dft", "energy_above_hull_meV_per_atom": 211, "magnetic_order": "none"}, "notes_on_the_results": {"notes": ["Every transition is moved up by 0.82 eV, which makes the least direct gap 4.35 eV, as in HSE06. The band gap in HSE06 is 4.33 eV, and without phonons nothing is absorbed between the two.", "The transition across r²SCAN+rVV10's least direct gap, at the zone-boundary point k = (0, 0.5, −0.5), is weak: its Kane energy 2|p|²/m is 0.37 eV, as a mean over polarisations. The first transition at that point whose mean Kane energy is 1 eV or more lies 1.17 eV higher.", "Some polarisation reaches 1 per μm at 4.35 eV, and at 4.57 eV all of them do, a spread of 0.22 eV. The first polarisation lies at 15° from a and the last at 38° from c, 87° apart.", "Up to 11 eV, the mean ε₂, smoothed by 0.1 eV, has peaks of 7.3 at 5.9 eV, 2.5 at 6.7 eV and 1.4 at 8.6 eV.", "The remaining notes are on the crystal's structure and ground state.", "Its volume ends 8% smaller than in the measured structure from which it began. The calculation leaves out thermal and zero-point expansion.", "Learned potentials relaxed some other structures of this formula and put them higher, and DFT didn't calculate them, so one may still be lower."]}, "run_times": {"this_property": ["HSE06 single point with band energies (28 atoms, 3×3×3 k-mesh, bands at 9 k-points): 18 s on 16 vCPUs (AMD EPYC).", "r²SCAN+rVV10 single point with independent-particle optics (28 atoms, 80 k-points, 111 bands, k·p interpolation between the k-points): 20 s on 16 vCPUs (AMD EPYC).", "r²SCAN+rVV10 single point with independent-particle optics (28 atoms, 80 k-points, 1 k-point for the optics, 42 empty bands): 11 s on 16 vCPUs (AMD EPYC).", "Together these used 13 vCPU-minutes."]}}